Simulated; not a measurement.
{"film": "amorphous In–Ga oxide (In:Ga = 1:5)", "defect": "one added F", "series": "Added F atoms in amorphous In–Ga oxide (In:Ga = 1:5), from site to site", "method": "Plane-wave PAW DFT in our DFT code, at the one k-point (¼, ¼, ¼) and at the film's own fixed lattice. r²SCAN found the structures, with the middle of a smooth cutoff at 330 eV in the searches and then at 540 eV. HSE06, DD-PBE0 and HISS are single points at those structures, at 510 eV. DD-PBE0 has 1/ε∞ = 0.298 of exact exchange, by the film's calculated ε∞, and HISS is a double range-separated hybrid. An even number of electrons was relaxed without spin, and then tested for a lower magnetic state in r²SCAN, but not in the hybrids. \"HSE06, relaxed\" is no single point, but has each structure converged again in HSE06. At each charge DFT relaxed starting structures about the site. Where a first round of those gave a form of the wanted sort, with an even number of electrons, a learned potential proposed more. The lowest form of that sort was taken, which needn't be the lowest in the cell. Where hops were searched, it then settled, step by step, into any lower minimum that it reaches with its charge kept, either over less than 0.2 eV or, if that minimum is no hop away, by a way no higher than its lowest hop. The film wasn't annealed about it. Only the ion F⁻ was searched, between the film's atoms or in the place of an O that it pushes out. The first starts lay within about 3.5 Å of the chosen O, and were followed wherever they relaxed to. A formation energy has the Fermi level at the same method's conduction edge, counts F from ½F₂ at rest, and has Kumagai and Oba's correction for a charge's images. The edges are from a 2×2×2 mesh through Γ. Electrons that spread over more than a quarter of the atoms are the band's, and give no value. Atoms' charges and spins, lengths and harmonic wavenumbers are r²SCAN's, the last with all but the defect's own atoms held. A free energy adds the ideal gases, those atoms' modes and an O₂'s spin states, less the chosen O's three modes for each O of the film that those atoms include or replace, and no other change in the film's vibrations or edges. To see whether the glass itself had relaxed, each of r²SCAN's forms was undone and relaxed, which can miss a gain. A form one hop away wasn't, and may include one. It's the end of a hop that was recorded, and others may end lower. In, Ga and Zn count as bonded to O, F or N within 2.65, 2.35 and 2.5 Å, and to Cl within 0.35 more. Two anions are bonded within 2.1 Å, or 2.3 with Cl. A metal's count of O leaves out an added O₂. Its bond to O is broken or made if it passes that length by 0.15 Å on both sides. Coordinates are in Å from the middle of the defect's anions, or from the O that has most of a lone hole, as are a form's distances to the chosen site and to other forms. The film's change leaves out any atom that is added or taken out, with its bonds.", "film's_making": "The film is modelled by 8 cubic, periodic and stoichiometric cells of 180 atoms, with no surface and no hydrogen of their own. A learned potential cooled each from a melt, at 10 K/ps from 1,900 to 700 K, at no pressure. r²SCAN relaxed the cells to zero pressure, though a cube keeps a shear stress of about 1 GPa, and aged them: it put a vacancy (neutral, and +2) or a proton at each O, or a hydride beside each metal atom, relaxed, undid that and relaxed again, and kept any form that was over 0.04 eV lower with no O–O or metal–metal bond. A wider search can still find lower ones. A sputtered or ALD film isn't made so, and its structure may differ.", "known_errors": "At 30 sites of ten such defects in three compositions, r²SCAN's search was repeated with up to twice the starts and other random shakes. Of their 55 forms, 51 kept their energy within 0.05 eV. The other four differed by 0.3 to 0.5 eV (20 to 35% of r²SCAN's mean gap), two each way, so a search can miss a lower form. In cells four times as large, relaxed again in r²SCAN at the lower cutoff and with no new search, 55 formation energies moved by 0.13 eV, and 39 levels by 0.12 (root mean squares; both about 9% of that gap). Those of charged added O, of two holes and of two trapped electrons moved by up to 0.5. At the same structures, 16 r²SCAN levels differed in VASP by 0.04 eV, and 47 formation energies by 0.08 (root mean squares; 3 and 6% of that gap).", "lab_check": "No energy or level of this defect in an amorphous film was compared with a measurement, so those and their trends with composition are unchecked. In crystals, the enthalpies of making ZnF₂ and GaF₃ from their metals' oxides and F₂, with O₂ given off, were compared with measured ones, at 298 K and with r²SCAN's harmonic modes. HSE06's were 2.5% off (0.05 eV for each F; a root mean square), within our bar of 0.2 eV, r²SCAN's and DD-PBE0's 3%, and HISS's 6%. HSE06's gap of amorphous InGaZnO₄ is 21% under measured ones, and DD-PBE0's and HISS's are 8 to 9% over.", "cell": {"atoms": "In12 Ga60 O108", "side_Å": 13.06, "film's_density_g/cm³": 5.5}, "site": "cell 4, site 73, an O that was chosen at random, apart from its cell's others", "cell's_gap_eV": {"r²SCAN": 2.01, "HSE06": 3.14, "DD-PBE0": 4.34, "HISS": 4.18, "HSE06, relaxed": 3.17}, "calculated_static_permittivity_in_the_correction": 11.8, "charges": [{"charge": "−1", "starting_structures": "45", "it_is": "a fluoride ion", "its_anions": [{"atom": "F", "its_metals_(and_how_many_O_each_has)": "Ga at 1.95 Å (4 O), In at 2.28 Å (5 O)", "Bader_charge_e": -0.81}], "from_the_chosen_site_Å": 2.91, "film's_change": {"furthest_move": "O by 0.55 Å", "move_over_0.5_Å": "1 O", "bonds_broken": "1 Ga–O", "bonds_made": "2 Ga–O"}, "atoms_within_3.5_Å_xyz": "F 0.00 0.00 0.00; Ga 0.76 1.38 1.14; In 0.61 -1.81 -1.24; O 1.51 0.12 2.22; O 0.01 -2.63 0.67; O -0.87 2.18 1.41; O 1.63 2.19 -0.26; O 2.50 -0.93 -0.83; O -1.44 -1.40 -1.96; O -1.30 2.21 -1.40; Ga -2.23 2.01 0.16; In 0.41 -1.66 2.50; O -3.04 0.33 0.16; Ga 2.83 0.93 -1.01; Ga 0.53 2.60 -1.82; O 1.61 1.21 -2.57; O -1.62 -1.19 2.74; Ga -3.03 -0.53 -1.46", "its_own_atoms'_wavenumbers_cm⁻¹": [400, 255, 191], "formation_energy_eV": {"r²SCAN": -3.63, "HSE06": -3.59, "DD-PBE0": -4.12, "HISS": -4.14, "HSE06, relaxed": -3.62}, "of_which_the_images'_correction_in_r²SCAN_eV": 0.12, "to_add_for_a_free_energy_eV": {"against": "1 bar of F₂", "100 °C": 0.32, "250 °C": 0.44}}], "note_on_the_runs": "A run of rough relaxations has up to four, with the time of all and the steps of the longest.", "run_times": ["rough r²SCAN relaxations of a search, in our DFT code, 13 runs (180 to 181 atoms): 94 to 2,150 s each on 4 vCPUs (AMD EPYC, Intel Xeon).", "relaxations with a learned potential, and not DFT (181 atoms): 4 s on one shared H100.", "r²SCAN relaxation and single point, in our DFT code, 2 runs (180 to 181 atoms): 221 to 233 s each on 8 vCPUs (AMD EPYC).", "single points in HSE06, DD-PBE0, HISS, with the search for lower states, in our DFT code (181 atoms): 64 s on one H100.", "HSE06 relaxation and single point, in our DFT code (181 atoms): 52 s on one H100.", "r²SCAN force constants by finite differences, in our DFT code, 2 runs (180 to 181 atoms): 258 to 563 s each on 8 vCPUs (AMD EPYC, Intel Xeon).", "the molecule F₂ in each method, with its modes, in our DFT code (2 atoms): 280 s on 8 vCPUs (Intel Xeon).", "rough r²SCAN relaxations of a search, in our DFT code (180 atoms): 13 s on one H200.", "r²SCAN relaxation and single point, in our DFT code (180 atoms): 11 s on one H200.", "single points in HSE06, DD-PBE0, HISS, with the search for lower states, in our DFT code (180 atoms): 37 s on one H200.", "HSE06 relaxation and single point, in our DFT code (180 atoms): 20 s on one H200.", "single points in r²SCAN, HSE06, DD-PBE0, HISS, with the search for lower states, in our DFT code (180 atoms): 137 s on one H200.", "single points in HSE06, with the search for lower states, in our DFT code (180 atoms): 36 s on one H200."]}